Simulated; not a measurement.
{"formula": "Li8PbO6", "space_group": "R-3", "property": "point defect", "of": {"defect": "Cr on Li's site", "site": ["Li", "18f", 0.0199, 0.3712, 0.8787]}, "method": {"name": "r²SCAN supercell at one k-point, searched from several starting structures in PBEsol, corrected for its size, and set against HSE06's band edges", "program": "VASP 6.6.1, with our DFT code for the band edges and the permittivity, and pydefect 0.10.1 for the correction", "known_error": "Twenty-nine levels of Ti to Cu, nearly all in tetrahedral semiconductors, were 0.2 eV from measured ones on average, but both in gaps of over 3.5 eV were 0.8 too high; formation energies were 0.5 eV off for Schottky and Frenkel pairs, nearly all in halides, and a like calculation of neutral oxygen vacancies was 0.8 eV off."}, "notes": ["Charges from +5 to −3 were calculated, in a supercell of 90 atoms whose images lie 9.9 Å apart. There, at one mean-value k-point, away from Γ, VASP relaxed 53 defect structures with PBEsol, and then, with r²SCAN, the best at each charge that the defect held. A relaxation stops, often at its first step in the second functional, once it is predicted to gain under 4 meV more in the first or 8 meV in the second, and that gain is counted. One that runs out of steps may have up to 50 meV left. The size correction (after Kumagai and Oba) uses a static permittivity of 11.9 to 12.2 by axis.", "The remaining notes are on the crystal's structure and ground state.", "The gap in r²SCAN is typically 20 to 30% too narrow, by our tests."], "caution": "Some of these results are doubtful; see the notes after them.", "structure": {"cell": {"a": 5.521, "c": 15.626}, "sites": [["Li", "6c", 0, 0, 0.3491], ["Li", "18f", 0.0199, 0.3712, 0.8787], ["Pb", "3a", 0, 0, 0], ["O", "18f", 0.0083, 0.3559, 0.7507]], "relaxed_in": "r²SCAN", "starting_structure": "a measured one from the Crystallography Open Database"}, "values": {"host_band_gap_eV": 4.08, "stable_charges": [4, 3, 2, 1, 0, -1, -3], "further_charges_may_be_stable": true, "transition_levels": [{"charges": "+4/+3", "above_valence_band_eV": 0.51, "below_conduction_band_eV": 3.57}, {"charges": "+3/+2", "above_valence_band_eV": 2.45, "below_conduction_band_eV": 1.63}, {"charges": "+2/+1", "above_valence_band_eV": 2.68, "below_conduction_band_eV": 1.4}, {"charges": "+1/0", "above_valence_band_eV": 3.04, "below_conduction_band_eV": 1.05}, {"charges": "0/-1", "above_valence_band_eV": 3.24, "below_conduction_band_eV": 0.84}, {"charges": "-1/-3", "above_valence_band_eV": 3.93, "below_conduction_band_eV": 0.15}], "formation_energy_with_fermi_level_at_valence_band_top_eV": {"+5": -3.63, "+4": -3.74, "+3": -3.23, "+2": -0.78, "+1": 1.9, "0": 4.94, "-1": 8.18, "-2": 12.15, "-3": 16.05}, "formation_energy_with_fermi_level_in_mid_gap_eV": 2.9, "growth_for_these_energies": {"favours_the_defect": "most", "chemical_potentials_from_elements_at_0_K_eV": {"Cr": -5.23, "Li": -2.27}, "in_equilibrium_with": ["solid Li₂O from the Materials Project", "solid PbO from the Materials Project", "solid Li₃CrO₄ from the Materials Project"]}, "unpaired_electrons": {"+4": 1, "+3": 2, "+2": null, "+1": 2, "0": 3, "-1": 2, "-3": 2}, "capture_of_a_carrier": {"charge_before": 2, "captures": "hole", "zero_phonon_line_eV": 2.45, "relaxation_energy_eV": 1.09, "mean_phonon_energy_meV": 64, "huang_rhys_factor": 17.0, "classical_barrier_to_nonradiative_capture_eV": 0.42, "emission_peak_if_radiative_eV": 1.36, "emission_width_at_300_K_eV": 0.68}}, "ground_state": {"method": "r²SCAN", "program": "our DFT code", "energy_above_hull_meV_per_atom": 0, "magnetic_order": "none"}, "notes_on_the_results": {"notes": ["Aligned by the mean electrostatic potential, HSE06's valence-band top lies 0.76 eV below r²SCAN's, and its conduction-band bottom 0.23 eV above r²SCAN's, whose gap is 3.10 eV with the supercell's settings. These values leave out spin–orbit coupling, which widens the ground state's gap by 0.02 eV. Unless it is said below, a deep level stays put while those edges move, so its depth changes by that edge's shift.", "The level (−1/−3) takes more than one electron at once, but there the charge −2 lies 0.03 eV higher, so near that a negative U isn't shown.", "At a charge of +3, with two unpaired electrons and 92% of the atoms' spin on one Cr, it has 4 O at 1.74 to 1.79 Å, where Li had 4 O at 1.87 to 2.00 Å. At a charge of +2, with three unpaired electrons and 62% of the atoms' spin on one Cr, it has 4 O at 1.76 to 1.82 Å, where Li had 4 O at 1.87 to 2.00 Å. At a charge of +4, with one unpaired electron and 90% of the atoms' spin on one Cr, it has 4 O at 1.68 to 1.72 Å, where Li had 4 O at 1.87 to 2.00 Å. At a charge of +1, with two unpaired electrons and 92% of the atoms' spin on one Cr, it has 4 O at 1.75 to 1.83 Å, where Li had 4 O at 1.87 to 2.00 Å. At a charge of 0, with three unpaired electrons and 65% of the atoms' spin on one Cr, it has 4 O at 1.76 to 1.91 Å, where Li had 4 O at 1.87 to 2.00 Å, and lies 0.3 Å off the site.", "At a charge of +5 it or the atoms near it can rearrange, but the best such structure that was found misses being stable by 0.11 eV where it comes nearest: it has 4 O at 1.65 Å, where Li had 4 O at 1.87 to 2.00 Å, and one Li atom has moved 0.8 Å away from the defect's site.", "At a charge of +2 the defect can capture a hole from the valence-band top, which frees 2.45 eV. The atoms then move, by 1.8 amu^½ Å in mass-weighted distance, and give 1.09 eV to phonons, so the emission peaks at 1.36 eV. Of that relaxation, 0.36 eV is the correction for the cell's size, mostly for the ions' polarisation beyond it. The motion and its forces are only those within the cell. By the forces that set off that motion, the phonons' mean energy is 64 meV, and so the Huang–Rhys factor is 17. That makes the band 0.63 eV wide at half its height in the cold, and 0.68 eV at 300 K. The two states' parabolas cross 0.42 eV up, which is the classical barrier to capture without light. Any error in HSE06's gap passes into these energies. Stiff modes rule the phonons' mean energy, so the Huang–Rhys factor is a lower bound. This isn't the light of a transition within Cr's own d or f shells, which wasn't calculated. The hole is taken from its band's edge, though by this method it first traps itself in this crystal, by 0.64 eV, which would lower the zero-phonon line by as much. In our tests in GaN, this method's emission peaks were 0.15 to 0.9 eV too low.", "At a charge of +3 at least one starting structure didn't settle, or rearranged the whole cell, and is left out. It didn't settle on every site, so a lower one may have been missed. Where Cr has a partly filled d or f shell, its levels are less sure, since r²SCAN misplaces such a shell. The spin isn't settled, since with one unpaired electron the charge of +2 lies only about 0.01 eV higher than with three. That near the conduction-band bottom, and at so high a charge, (−1/−3) may not lie in the gap at all, given the error of the correction for the cell's size.", "O₂ is taken as no richer than at 1000 K and 1 bar, and all else is at 0 K. With the Fermi level less than 1.08 eV above the valence-band top its energy is below zero, so it would form until it had pushed the Fermi level back.", "The size correction reaches 5.3 eV, so the energy at a charge of +5, +4 and +3 is less sure. The level (+4/+3) lies inside r²SCAN's own valence band, and would leave the gap if it moved with that edge to HSE06's. The level (−1/−3) lies inside r²SCAN's own conduction band, and would leave the gap if it moved with that edge to HSE06's. By this method, the last hole at a charge of +4 is bound hardly more deeply, if at all, than one that traps itself in the perfect crystal, which gains 0.64 eV with its self-interaction avoided. So it may belong or pass to the host, and that charge may not be stable. By this method, the last electron at a charge of −3 is bound hardly more deeply, if at all, than one that traps itself in the perfect crystal, which gains 0.67 eV with its self-interaction avoided. So it may belong or pass to the host, and that charge may not be stable. The charges +2 and 0 are stable by 0.11 eV at most, which is within this method's error, so they may not all be stable. Its structure at a charge of −1 and −3 isn't described here, and may differ by bonds that are broken or made. Only the nearest neighbours are listed, so longer bonds may be left out. In such a compound of Pb, HSE06's gap may be too wide as well as too narrow, and the levels' depths err with it. The edges' error also passes into the formation energies of charged states, and of those with a shallow or localised carrier."]}, "run_times": {"this_property": ["Our DFT code, r²SCAN single point (15 atoms, 4×4×4 k-mesh): 6 s on 4 vCPUs (AMD EPYC).", "Our DFT code, HSE06 single point with band energies (15 atoms, 50 k-points, bands at 2 k-points): 29 s on 16 vCPUs (AMD EPYC).", "Our DFT code, r²SCAN single point with band energies (15 atoms, 196 k-points, bands at 4 k-points): 7 s on 4 vCPUs (AMD EPYC).", "Our DFT code, r²SCAN DFPT Γ-point phonons, permittivity and Born charges with their ground state (15 atoms, 4×4×4 k-mesh, further k-points of its own for the field's response): 15 s on 16 vCPUs (AMD EPYC).", "pydefect, finite-size charge corrections, 60 runs: 2 to 3 s each on 4 vCPUs, summing to 2.4 min.", "Its runs, timed or not, include those on the perfect crystal, and any on an element, but not those behind its hull of competing phases."]}}